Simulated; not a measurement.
{"formula": "BaLaCuCoO5", "space_group": "P4mm", "property": "band gap", "method": {"name": "HSE06, without phonons or spin–orbit coupling", "program": "dft", "known_error": "In our tests on 44 magnetic insulators of 3d metals, HSE06 missed the measured gap, mostly an edge of absorption, by 0.7 eV on average, and was usually too wide."}, "notes": ["Whether the gap is direct is judged in the zone of the magnetic cell, which is twice as large as the crystal's primitive cell and folds its bands.", "HSE06 can hold up moments and open a false gap in a compound that is really a metal, as many with one d electron or a mixed valence are.", "The remaining notes are on the crystal's structure and ground state.", "r²SCAN+U can choose the wrong magnetic order, or give one to a crystal that really has none."], "structure": {"cell": {"a": 3.944, "c": 7.744}, "sites": [["Ba", "1a", 0, 0, 0], ["La", "1a", 0, 0, 0.4837], ["Cu", "1b", 0.5, 0.5, 0.2546], ["Co", "1b", 0.5, 0.5, 0.741], ["O", "1b", 0.5, 0.5, 0.9701], ["O", "2c", 0.5, 0, 0.2761], ["O", "2c", 0.5, 0, 0.6791]], "relaxed_in": "r²SCAN+U (U = 2.3 eV on Co)", "starting_structure": "a calculated one from the Open Quantum Materials Database"}, "values": {"band_gap_eV": 2.43, "gap_type": "indirect", "least_direct_gap_eV": 2.74, "sizes_of_the_largest_moments_within_atomic_spheres_μB": {"Co": 2.79, "Cu": 0.69, "O": 0.34}}, "ground_state": {"method": "r²SCAN+U", "program": "dft", "energy_above_hull_meV_per_atom": 0, "band_gap_eV": 0.4, "magnetic_order": "antiferromagnetic"}, "run_times": {"this_property": ["HSE06 single point with band energies (18 atoms, 32 k-points, bands at 4 k-points, spin-polarised): 80 s on 16 vCPUs (AMD EPYC)."]}}